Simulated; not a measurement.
{"formula": "Ru5Si3", "space_group": "Pbam", "property": "surface energy and work function", "of": {"face": "(1 0 0)", "termination": "half a plane of Ru, with half a plane of Ru at 0.93 Å and Si at 1.11 Å beneath it as cut"}, "method": {"name": "r²SCAN on a slab", "program": "dft", "known_error": "In our r²SCAN tests, work functions were 0.2 eV too low on average and up to 0.7 (37 faces of 16 crystals), and five elements' mean surface energies within 21% of measurement; compounds' are untested."}, "notes": ["The surface stress is rough: in our test on one face of a metal, it went from 0.8 to 1.9 N/m with the mesh and the thickness.", "The cut isn't flat, but goes round some atoms.", "The cut breaks 35.6 Ru–Si (2.37 to 2.85 Å) and 30.5 Ru–Ru (2.66 to 2.87 Å) bonds per nm², for the two new faces together.", "The slab is bare and stoichiometric. A learned potential (PET-OMat) chose its cut and starting positions, from which r²SCAN relaxed it. A reconstruction may have been missed, and no other thickness was tried."], "caution": "The crystal's structure or ground state is in some doubt; see the notes after the results.", "structure": {"cell": {"a": 5.234, "b": 9.784, "c": 4.018}, "sites": [["Ru", "2a", 0, 0, 0], ["Ru", "4g", 0.1579, 0.2731, 0], ["Ru", "4h", 0.1654, 0.6094, 0.5], ["Si", "2c", 0, 0.5, 0], ["Si", "4h", 0.1302, 0.8636, 0.5]], "relaxed_in": "r²SCAN", "starting_structure": "a calculated one from the Materials Project", "slab": {"atoms": 32, "thickness_A": 10.5, "surface_cell": {"a": 4.02, "b": 9.78, "gamma": 90.0}}}, "values": {"surface_energy_J_per_m2": 2.53, "work_function_eV": 4.45, "tensile_surface_stress_averaged_over_directions_N_per_m": 0.2, "outer_atoms_move_out_from_slab_middle_A": {"Ru": -0.25}}, "ground_state": {"method": "r²SCAN", "program": "dft", "energy_above_hull_meV_per_atom": 38, "magnetic_order": "none"}, "notes_on_the_results": {"notes": ["Another cut of this face gives 2.48 J/m².", "The remaining notes are on the crystal's structure and ground state.", "Learned potentials relaxed some other structures of this formula and put them higher, and DFT didn't calculate them, so one may still be lower."]}, "run_times": {"this_property": ["The learned potential PET-OMat, first guess at the structure, which DFT may not use (16 atoms): 6 s on 4 vCPUs (AMD EPYC).", "The learned potential PET-OMat, screening and relaxations of candidate slabs, 4 runs: from 53 s (at most 112 atoms, 1 face) to 3.6 min (at most 112 atoms, 14 faces) on 16 vCPUs (AMD EPYC), summing to 6.5 min.", "r²SCAN relaxation in a fixed cell, 5 runs (cell with vacuum): from 67 s (32 atoms, 63 k-points, 6 steps) to 1.9 min (64 atoms, 20 k-points, 10 steps) on 16 vCPUs, summing to 7.5 min.", "r²SCAN single point, 10 runs: from 16 s (16 atoms, 1,092 k-points) to 4.7 min (64 atoms, 77 k-points, cell with vacuum) on 16 vCPUs (AMD EPYC), summing to 12 min.", "Together these used 7.0 vCPU-hours.", "These runs were for 5 cuts of its faces together."]}}